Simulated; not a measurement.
{"material": "amorphous Al₄₉Y₂₄Hf₁₈Zr₉ oxide", "family": "amorphous high-κ oxides", "design": {"base": "Al", "second": "Hf", "second_percent": 18, "third": "Y", "third_percent": 24, "fourth": "Zr", "fourth_percent": 9, "nitrogen": 0}, "nominal_atomic_percent": {"Al": 18.6, "Hf": 6.83, "O": 62.05, "Y": 9.11, "Zr": 3.42}, "method": "One cell of this glass, which learned potentials quenched from the melt and DFT then relaxed. One cell's values scatter about the glass's. Springs kept the hot anions from pairing. So fast a quench leaves more disorder than a real glass has, and the composition may really crystallise or unmix. VASP then calculated the cells in r²SCAN+rVV10 at one k-point, without spin. A cell counts as relaxed if no force is over 0.15 eV/Å. A learned potential proposes how the ions follow a strain or a field, and directions in which it slides are pinned. That can leave one cell's modulus a fifth too high. The moduli are Voigt's averages, an upper bound. Neighbours are counted within 1.32 times the cation's usual distance to its three nearest anions, and their means are over the cations. The mean bond length averages each kind of bond's median. The formation energy is from the elements' crystals and molecules, whose runs had their own cutoff and k-meshes, with no correction. The electrons' responses are plain r²SCAN's. The spectrum is of independent electrons on a finer mesh, with the empty bands raised by HSE06's shift. Tauc's line is fitted where α is 30,000 to 200,000 per cm, and no gap is given where it ends well below the cells' lowest transitions. The index is at 633 nm, from ε∞ in a finite field, with that spectrum's dispersion.", "check_against_measurements": {"summary": "Against measurements on dense films and bulk glasses of oxides and oxynitrides, this method's mean error, and its root-mean-square error in a change, were: density 1% low and 5% (45 cases); Young's modulus 18% low and 21% (29 cases); index 1% high and 3% (34 cases); dielectric constant κ 3% low and 37% (76 cases); Tauc gap 13% low and 23% (31 cases, and 1 with no value). Over amorphous materials of all sorts, they were 1% high and 2% for 50 bond lengths, and 1% high and 13% for 53 coordination numbers. No formation energy or thermal conductivity was compared.", "properties": {"density": {"bar": "met", "least_change_taken_as_resolved": "12%"}, "Young's modulus": {"bar": "missed, with an error in a change of 21% (23% among films), against a bar of 11% and 64% for predicting no change", "least_change_taken_as_resolved": "26%"}, "refractive index": {"bar": "missed, with an error in a change of 4.1% among films, against a bar of 3.5% and 19% for predicting no change", "least_change_taken_as_resolved": "7%"}, "dielectric constant κ": {"bar": "missed, with an error in a change of 37% (45% among films), against a bar of 15% and 90% for predicting no change", "least_change_taken_as_resolved": "57%"}, "Tauc gap": {"bar": "missed, with an error in a change of 23%, against a bar of 9% and 39% for predicting no change", "least_change_taken_as_resolved": "26%"}, "mean bond length": {"bar": "missed, with an error in a change of 2.7% among films, against a bar of 2% and 22% for predicting no change", "least_change_taken_as_resolved": "4%"}, "mean coordination number": {"bar": "missed, with an error in a change of 13% (15% among films), against a bar of 10% and 69% for predicting no change", "least_change_taken_as_resolved": "17%"}}}, "atoms_in_the_cell": {"Al": 18, "Hf": 7, "O": 62, "Y": 10, "Zr": 3}, "density_g_per_cm3": 5.17, "youngs_modulus_gpa": 127.146, "mean_coordination": 5.553, "mean_bond_length_angstrom": 2.055, "formation_energy_ev_per_atom": -3.552, "static_dielectric_constant": 15.403, "refractive_index": 1.87, "tauc_gap_ev": 5.883, "bulk_modulus_gpa": 109.724, "shear_modulus_gpa": 48.645, "electronic_dielectric_constant": 3.418, "hse06_gap_between_levels_at_gamma_ev": 5.747, "failures": [], "structure_from_the_learned_potential": {"cubic_cell_side_angstrom": 10.783, "positions_angstrom": {"Al": [[0.617, 7.466, 10.049], [5.431, 7.449, 2.521], [7.806, 8.895, 1.137], [0.856, 0.027, 7.292], [6.192, 8.834, 5.137], [9.782, 1.144, 0.752], [0.683, 3.1, 6.852], [6.94, 3.043, 8.619], [2.84, 9.024, 8.56], [9.4, 6.243, 2.748], [7.016, 5.941, 4.702], [10.078, 3.364, 4.731], [9.981, 2.461, 9.089], [2.89, 3.988, 2.567], [4.923, 1.583, 3.672], [1.624, 1.677, 0.647], [8.541, 3.697, 2.466], [7.177, 3.016, 5.367]], "Hf": [[6.02, 6.001, 7.451], [3.65, 3.886, 8.079], [5.66, 4.48, 2.027], [3.845, 0.989, 9.495], [5.763, 9.114, 9.373], [5.772, 0.772, 7.077], [2.068, 7.078, 2.907]], "O": [[8.594, 5.151, 1.495], [6.552, 3.446, 0.676], [0.738, 2.43, 5.065], [8.688, 2.269, 4.677], [5.874, 6.285, 0.893], [6.427, 7.253, 5.869], [2.243, 7.627, 4.837], [0.09, 1.601, 7.7], [2.248, 5.243, 3.526], [0.268, 3.926, 8.6], [8.547, 3.578, 9.089], [3.736, 8.586, 10.094], [7.941, 6.222, 8.276], [1.631, 7.706, 8.661], [3.81, 7.566, 1.813], [7.775, 9.468, 4.838], [8.762, 2.097, 1.817], [0.48, 0.571, 1.545], [10.268, 9.685, 7.126], [8.518, 6.662, 4.228], [4.133, 1.958, 7.53], [2.025, 10.62, 8.643], [1.744, 10.58, 5.764], [9.0, 1.0, 9.899], [5.72, 4.292, 8.553], [10.561, 8.958, 10.405], [5.384, 10.538, 10.759], [10.587, 6.735, 6.665], [5.504, 7.073, 9.131], [4.891, 8.55, 3.921], [2.747, 2.724, 9.727], [3.729, 4.846, 1.227], [6.025, 0.814, 2.519], [5.934, 1.716, 9.295], [10.262, 6.116, 9.788], [5.923, 1.755, 5.093], [3.022, 0.647, 0.554], [3.547, 0.47, 3.727], [2.03, 9.305, 2.785], [2.964, 5.351, 9.407], [7.08, 3.833, 3.482], [10.182, 10.186, 3.835], [1.735, 2.995, 1.779], [1.575, 6.746, 0.643], [0.135, 2.361, 10.639], [5.19, 10.097, 5.818], [0.057, 7.275, 3.141], [8.64, 10.426, 1.392], [7.623, 8.557, 10.195], [4.488, 10.265, 8.293], [4.359, 3.159, 3.091], [2.12, 4.092, 6.836], [6.959, 4.705, 5.959], [8.883, 7.622, 1.575], [3.33, 8.444, 6.95], [7.015, 10.076, 8.042], [9.91, 4.413, 3.371], [6.266, 8.823, 1.857], [7.224, 2.25, 7.069], [4.156, 5.574, 6.947], [9.982, 4.025, 6.333], [5.797, 6.038, 3.452]], "Y": [[9.766, 8.401, 5.23], [4.133, 9.956, 1.831], [1.274, 4.478, 10.53], [9.075, 9.79, 8.912], [7.902, 6.209, 10.528], [10.719, 9.165, 1.844], [1.261, 0.728, 3.796], [8.143, 0.43, 3.611], [6.864, 1.345, 0.516], [2.135, 6.531, 6.741]], "Zr": [[3.288, 9.366, 5.161], [3.962, 6.584, 10.696], [9.71, 5.407, 7.836]]}}, "structure_relaxed_by_dft": {"cubic_cell_side_angstrom": 10.77, "positions_angstrom": {"Al": [[0.61, 7.462, 10.029], [5.433, 7.438, 2.503], [7.81, 8.883, 1.125], [0.857, 0.027, 7.27], [6.192, 8.83, 5.127], [9.78, 1.155, 0.745], [0.677, 3.094, 6.845], [6.934, 3.038, 8.621], [2.844, 9.006, 8.549], [9.382, 6.232, 2.753], [7.007, 5.947, 4.715], [10.075, 3.361, 4.72], [9.958, 2.464, 9.076], [2.882, 3.988, 2.565], [4.917, 1.588, 3.675], [1.647, 1.711, 0.59], [8.516, 3.682, 2.477], [7.171, 3.011, 5.362]], "Hf": [[6.004, 5.993, 7.45], [3.638, 3.875, 8.082], [5.656, 4.477, 2.029], [3.846, 0.967, 9.499], [5.759, 9.099, 9.373], [5.766, 0.777, 7.079], [2.068, 7.071, 2.908]], "O": [[8.539, 5.142, 1.515], [6.537, 3.427, 0.672], [0.743, 2.425, 5.058], [8.683, 2.266, 4.668], [5.861, 6.282, 0.889], [6.409, 7.252, 5.874], [2.224, 7.632, 4.833], [0.082, 1.594, 7.692], [2.253, 5.24, 3.539], [0.262, 3.922, 8.58], [8.536, 3.593, 9.078], [3.726, 8.59, 10.096], [7.921, 6.226, 8.271], [1.645, 7.678, 8.657], [3.806, 7.548, 1.816], [7.781, 9.445, 4.825], [8.758, 2.089, 1.828], [0.499, 0.574, 1.503], [10.265, 9.666, 7.099], [8.51, 6.656, 4.235], [4.114, 1.947, 7.551], [2.018, 10.598, 8.629], [1.747, 10.58, 5.748], [8.981, 1.01, 9.881], [5.705, 4.277, 8.542], [10.539, 8.952, 10.376], [5.378, 10.53, 10.741], [10.575, 6.729, 6.661], [5.471, 7.066, 9.115], [4.895, 8.536, 3.909], [2.698, 2.685, 9.757], [3.722, 4.853, 1.237], [6.019, 0.81, 2.53], [5.933, 1.704, 9.281], [10.246, 6.107, 9.781], [5.892, 1.768, 5.113], [3.035, 0.653, 0.576], [3.549, 0.469, 3.732], [2.037, 9.293, 2.785], [2.958, 5.32, 9.413], [7.053, 3.802, 3.491], [10.187, 10.178, 3.806], [1.723, 3.006, 1.766], [1.566, 6.753, 0.645], [0.112, 2.385, 10.626], [5.191, 10.085, 5.814], [0.058, 7.259, 3.129], [8.637, 10.418, 1.375], [7.619, 8.547, 10.173], [4.483, 10.246, 8.284], [4.352, 3.155, 3.076], [2.115, 4.078, 6.833], [6.952, 4.699, 5.96], [8.878, 7.607, 1.571], [3.337, 8.426, 6.941], [7.003, 10.06, 8.03], [9.891, 4.418, 3.366], [6.264, 8.811, 1.829], [7.226, 2.251, 7.068], [4.145, 5.546, 6.938], [9.967, 4.022, 6.319], [5.81, 6.036, 3.448]], "Y": [[9.79, 8.387, 5.207], [4.136, 9.945, 1.834], [1.245, 4.486, 10.523], [9.063, 9.791, 8.876], [7.901, 6.202, 10.52], [10.726, 9.158, 1.825], [1.278, 0.735, 3.757], [8.152, 0.417, 3.598], [6.861, 1.329, 0.527], [2.135, 6.511, 6.718]], "Zr": [[3.29, 9.362, 5.156], [3.943, 6.579, 10.684], [9.688, 5.398, 7.823]]}}, "run_times": ["melt and quench on the learned potential PET-MAD-S 1.6 (with VASP's single points, to correct its pressure), 6 runs (100 to 103 atoms): 3,064 to 7,399 s each on 4 vCPUs (AMD EPYC, Intel Xeon).", "r²SCAN+rVV10 relaxation in VASP, 6 runs (100 to 103 atoms): 289 to 721 s each on 16 vCPUs (AMD EPYC, Intel Xeon).", "r²SCAN response to a field in VASP, 4 runs (100 to 103 atoms): 1,046 to 1,755 s each on 16 vCPUs (AMD EPYC, Intel Xeon).", "r²SCAN+rVV10 force constants in VASP, 4 runs (100 to 103 atoms): 449 to 760 s each on 16 vCPUs (AMD EPYC, Intel Xeon).", "r²SCAN+rVV10 elastic constants in VASP, 6 runs (100 to 103 atoms): 682 to 1,017 s each on 16 vCPUs (AMD EPYC, Intel Xeon).", "HSE06 levels in VASP, 4 runs (100 to 103 atoms): 154 to 304 s each on 16 vCPUs (AMD EPYC, Intel Xeon).", "r²SCAN optical spectrum in VASP, 4 runs (100 to 103 atoms): 478 to 878 s each on 16 vCPUs (AMD EPYC, Intel Xeon)."]}